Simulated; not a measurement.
{"formula": "Rh2IrZn5", "space_group": "I4/mmm", "property": "optical response and colour of a metal", "method": {"name": "r²SCAN", "program": "dft", "known_error": "In our tests on 21 metals, its reflectance near 633 nm missed the measured one by 4 percentage points in the median, but by 19 to 28 in copper, TiN and AuAl₂, and in an earlier test by 38 in VN."}, "notes": ["The spectrum is that of independent particles, without local fields or spin–orbit coupling. The free electrons' damping isn't calculated, but taken as 0.1 eV. The transitions between bands are smeared by 0.1 eV, and their lifetimes, which would smooth peaks and dips, are left out.", "A reflectance is a flat surface's at normal incidence, and the colour is that of its mirror reflection in daylight. They and ε are means over polarisations. The film is free-standing and has that mean ε, and the sunlight is AM1.5G. The sphere is far smaller than the wavelength, and a value for a range is a mean over photon energy.", "The lowest plasmon is taken as the first energy at which ε₁ rises through zero with an ε₂ under 2, or under 5 if that zero is sharp. The strongest peak of energy loss can lie far higher. Over 8 eV ε₁ often grazes zero, so the plasmon can be many eV wide, and another zero could have counted. Its energy hasn't been tested against measurement."], "values": {"unscreened_plasma_energy_of_free_electrons_eV": 4.6, "least_unscreened_plasma_energy_over_polarisations_eV": 4.13, "polarisation_of_plasmon_and_onset": "along c", "lowest_plasmon_eV": 13.43, "interband_onset_eV": null, "reflectance_percent": {"450 nm": 54, "550 nm": 59, "633 nm": 58, "650 nm": 58}, "permittivity_at_633_nm": {"ε1": -3.2, "ε2": 21}, "interband_ε2": {"0.5 eV": 64, "0.75 eV": 56, "1 eV": 45, "1.25 eV": 29, "1.5 eV": 20, "2 eV": 21, "3 eV": 9.0, "5 eV": 11}, "plasmonic_quality_−ε1/ε2_at_633_nm": 0.15, "colour_CIELAB": {"L*": 81, "a*": -3, "b*": 3, "C*": 4}, "sunlight_absorbed_by_an_opaque_piece_percent": 38, "daylight_through_a_10_nm_film_percent": 23, "width_of_hyperbolic_range_eV": 0.0, "absorption_of_a_small_sphere_in_water_um2_per_um3": {"400 to 700 nm": 19, "700 to 1350 nm": 5.2}, "mean_interband_ε2_from_800_to_2500_nm": 42}, "structure": {"cell": {"a": 6.004, "c": 5.949}, "sites": [["Rh", "4c", 0, 0.5, 0], ["Ir", "2a", 0, 0, 0], ["Zn", "2b", 0, 0, 0.5], ["Zn", "8f", 0.25, 0.25, 0.25]], "relaxed_in": "r²SCAN", "starting_structure": "a calculated one from the Alexandria database"}, "ground_state": {"method": "r²SCAN", "program": "dft", "energy_above_hull_meV_per_atom": 16, "magnetic_order": "none"}, "notes_on_the_results": {"notes": ["The free electrons' plasma energy is 4.60 eV (4.1 across c and 5.4 along c). The plasmon is given for light polarised along c, where the crystal conducts best. That polarisation's ε₁ first rises through zero at 3.60 eV, but with an ε₂ of 6.3 that is too damped to count as a plasmon. The lowest zero that is sharp, or has little loss, is the plasmon at 13.43 eV.", "Up to 8 eV, the mean ε₂ of the transitions between bands has a local peak of 11 at 5.0 eV. For light polarised along c, the ε₂ of the transitions between bands is already over 1 at 0.3 eV, the lowest energy that is looked at, so no onset is given. A clear window, in which it stays under 1 just above the plasmon, is looked for only where the plasmon lies under 5 eV.", "At 633 nm, depending on the polarisation, it reflects 57% across c and 60% along c, a contrast of 3 points.", "Between 0.5 and 5 eV, a small sphere of it in water absorbs with its most prominent peak at 3.68 eV, where its cross-section for each volume is 49 μm² per μm³ and ε is −0.82 + 6.7i for the polarisation that absorbs most. The sphere's plasmon needs ε₁ near −3.5 and a small ε₂.", "From 6.17 eV to 6.45 eV, ε₁ is negative for one polarisation and positive for another, and that is the widest of several such stretches. But to count as hyperbolic it has to be larger in size than ε₂ in both, and no such range is 0.05 eV wide. Within that stretch it comes nearest at 6.34 eV, where ε is 0.34 + 6.1i across c and −0.30 + 5.3i along c."]}, "run_times": {"this_property": ["r²SCAN single point with independent-particle optics (8 atoms, 500 k-points, 108 bands, k·p interpolation between the k-points): 60 s on 4 vCPUs (Intel Xeon)."]}}